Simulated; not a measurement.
{"formula": "InTi3S6", "space_group": "R-3", "property": "plasma frequency and Fermi velocity", "method": {"name": "r²SCAN", "program": "The DFT code and BoltzTraP2 26.3.1", "known_error": "In our tests on 28 metals, its plasma frequencies missed the measured ones by 13% in the median and were mostly too high, most of all in the magnets Fe and FeSn, at 1.7 and 2.6 times the measured."}, "notes": ["BoltzTraP2 interpolated the bands from 3422 irreducible k-points. The sums over the Fermi surface are at 300 K, without spin–orbit coupling. The plasma frequency is Drude's, unscreened. All electrons are taken to have one mean free path λ, which isn't calculated. Correlations that make electrons heavier are left out."], "structure": {"cell": {"a": 5.931, "c": 22.889}, "sites": [["In", "3a", 0, 0, 0], ["Ti", "3b", 0, 0, 0.5], ["Ti", "6c", 0, 0, 0.1689], ["S", "18f", 0.001, 0.3359, 0.7711]], "relaxed_in": "r²SCAN", "starting_structure": "a calculated one from the Open Quantum Materials Database"}, "values": {"plasma_frequency_eV": 2.16, "rms_fermi_velocity_1e5_m_per_s": 3.35, "resistivity_times_mean_free_path_1e-16_ohm_m2": 36.5, "lowest_plasma_frequency_eV": 0.71, "highest_plasma_frequency_eV": 2.6, "resistivity_times_mean_free_path_along_best_axis_1e-16_ohm_m2": 25.4, "resistivity_times_mean_free_path_along_worst_axis_1e-16_ohm_m2": 285}, "ground_state": {"method": "r²SCAN", "program": "dft", "energy_above_hull_meV_per_atom": 38, "magnetic_order": "none"}, "notes_on_the_results": {"notes": ["The plasma frequency is 2.60 eV in the ab plane and 0.71 along c, with a root mean square of 2.16. On their own k-mesh, these sums have 0.37 states per eV and atom at the Fermi level.", "The resistivity times λ is 25.4 × 10⁻¹⁶ Ω m² in the ab plane and 285 along c, with a harmonic mean of 36.5."]}, "run_times": {"this_property": ["r²SCAN single point with band energies, 8 runs (10 atoms, 196 k-points): from 6 s (bands at 56 k-points) to 38 s (bands at 1,711 k-points) on 16 vCPUs (AMD EPYC), summing to 2.6 min.", "BoltzTraP2, band interpolation and Boltzmann transport, 3 runs (10 atoms, 4 bands): from 2 s (56 irreducible k-points) to 9 s (1,432 irreducible k-points) on 4 vCPUs (AMD EPYC), summing to 13 s.", "BoltzTraP2, band interpolation and Boltzmann transport (10 atoms, 4 bands, 3,422 irreducible k-points): 29 s on 32 vCPUs (Intel Xeon).", "Together these used 58 vCPU-minutes."]}}